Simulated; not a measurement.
{"series": "AlN with 2n Mg on cation sites and n Ta on cation sites, in a cell of 48 formula units, as a film at +2% strain", "what_changes": "the number n", "about": "These values are gathered from the members' own records, and the series may have further members that aren't given here. A pair of members is compared in the methods that have both. The methods disagree on it if two put it in opposite orders, each by more than any stated margin, and it's otherwise too close to tell if one is within that margin. Signs are counted likewise. A percentage is null where the mean size is within the margin. Agreement between methods doesn't show that they're right.", "quantities": [{"quantity": "the wurtzite phase's gap, in eV", "methods_and_checks": ["DFT, from structures that the learned potential PET-MAD proposed. Each semilocal functional has its own relaxations, and any other method is a single point on those of r²SCAN+rVV10. A film is a bulk cell, strained from its own composition's stress-free wurtzite phase. The gap counts a defect's level. The nearest checks against measurements follow. The HSE06 gap, against AlScN, AlBN, AlYN and ZnMgO films: 12% off on 13 values (mark 10%); the changes are 39% off; 7 of 8 go the right way. This missed our marks."], "members": [{"member": "n = 0 (Al48N48)", "r²SCAN+rVV10": 4.47, "r²SCAN": 4.48, "PBEsol": 3.7, "LDA": 4.0, "HSE06": 5.2, "G₀W₀@r²SCAN": 5.96}, {"member": "n = 4 (Al36Mg8Ta4N48)", "r²SCAN+rVV10": 2.51, "r²SCAN": 2.53, "PBEsol": 2.15, "LDA": 2.11, "HSE06": 3.33}, {"member": "n = 6 (Al30Mg12Ta6N48)", "r²SCAN+rVV10": 2.02, "r²SCAN": 2.03, "PBEsol": 1.73, "LDA": 1.69, "HSE06": 2.85}], "agreement": {"margin": 0.03, "all methods": {"on_each_member's_sign": {"agree": 3, "disagree": 0}, "on_each_pair's_order": {"agree": 3, "disagree": 0}}, "r²SCAN against r²SCAN+rVV10": {"on_each_member's_sign": {"agree": 3, "disagree": 0}, "on_each_pair's_order": {"agree": 3, "disagree": 0}, "mean_difference": 0.0133, "mean_absolute_difference_as_percent_of_the_mean_size": 0.4, "mean_absolute_difference_in_changes_between_members_as_percent_of_their_mean_size": 0.4}, "PBEsol against r²SCAN+rVV10": {"on_each_member's_sign": {"agree": 3, "disagree": 0}, "on_each_pair's_order": {"agree": 3, "disagree": 0}, "mean_difference": -0.473, "mean_absolute_difference_as_percent_of_the_mean_size": 15.8, "mean_absolute_difference_in_changes_between_members_as_percent_of_their_mean_size": 19.6}, "LDA against r²SCAN+rVV10": {"on_each_member's_sign": {"agree": 3, "disagree": 0}, "on_each_pair's_order": {"agree": 3, "disagree": 0}, "mean_difference": -0.4, "mean_absolute_difference_as_percent_of_the_mean_size": 13.3, "mean_absolute_difference_in_changes_between_members_as_percent_of_their_mean_size": 5.7}, "HSE06 against r²SCAN+rVV10": {"on_each_member's_sign": {"agree": 3, "disagree": 0}, "on_each_pair's_order": {"agree": 3, "disagree": 0}, "mean_difference": 0.793, "mean_absolute_difference_as_percent_of_the_mean_size": 26.4, "mean_absolute_difference_in_changes_between_members_as_percent_of_their_mean_size": 4.1}}}, {"quantity": "the barrier to uniform reversal by the layered hexagonal structure, in meV per formula unit", "methods_and_checks": ["DFT, from structures that the learned potential PET-MAD proposed. Each semilocal functional has its own relaxations, and any other method is a single point on those of r²SCAN+rVV10. A film is a bulk cell, strained from its own composition's stress-free wurtzite phase. A barrier is its top over the starting state, so it leaves out the larger climb from any lower structure on the way. Barriers have no measured values. The nearest checks against measurements follow, for r²SCAN+rVV10. The steepest slope of a uniform reversal's energy against its polarisation, in stress-free cells, against alloy films' coercive fields: 4.0 times as large on 9 values (mark 50%). This missed our marks. In clamped AlScN it's 6 times. Films switch by nuclei and moving walls. That slope's relative changes, against those of coercive fields: the changes are 39% off; 12 of 14 go the right way. This met our marks."], "members": [{"member": "n = 0 (Al48N48)", "r²SCAN+rVV10": 282.4, "r²SCAN": 290.3, "PBEsol": 250.1, "LDA": 252.0, "HSE06": 280.7, "RPA@r²SCAN": 287.3}, {"member": "n = 4 (Al36Mg8Ta4N48)", "r²SCAN+rVV10": 181.0, "r²SCAN": 190.7, "PBEsol": 151.9, "LDA": 146.4, "HSE06": 184.0}, {"member": "n = 6 (Al30Mg12Ta6N48)", "r²SCAN+rVV10": 102.7, "r²SCAN": 113.3, "PBEsol": 78.1, "LDA": 68.7, "HSE06": 107.4}], "agreement": {"margin": 2.0, "all methods": {"on_each_member's_sign": {"agree": 3, "disagree": 0}, "on_each_pair's_order": {"agree": 3, "disagree": 0}}, "r²SCAN against r²SCAN+rVV10": {"on_each_member's_sign": {"agree": 3, "disagree": 0}, "on_each_pair's_order": {"agree": 3, "disagree": 0}, "mean_difference": 9.4, "mean_absolute_difference_as_percent_of_the_mean_size": 5.0, "mean_absolute_difference_in_changes_between_members_as_percent_of_their_mean_size": 1.5}, "PBEsol against r²SCAN+rVV10": {"on_each_member's_sign": {"agree": 3, "disagree": 0}, "on_each_pair's_order": {"agree": 3, "disagree": 0}, "mean_difference": -28.7, "mean_absolute_difference_as_percent_of_the_mean_size": 15.2, "mean_absolute_difference_in_changes_between_members_as_percent_of_their_mean_size": 4.3}, "LDA against r²SCAN+rVV10": {"on_each_member's_sign": {"agree": 3, "disagree": 0}, "on_each_pair's_order": {"agree": 3, "disagree": 0}, "mean_difference": -33.0, "mean_absolute_difference_as_percent_of_the_mean_size": 17.5, "mean_absolute_difference_in_changes_between_members_as_percent_of_their_mean_size": 2.3}, "HSE06 against r²SCAN+rVV10": {"on_each_member's_sign": {"agree": 3, "disagree": 0}, "on_each_pair's_order": {"agree": 3, "disagree": 0}, "mean_difference": 2.0, "mean_absolute_difference_as_percent_of_the_mean_size": 1.7, "mean_absolute_difference_in_changes_between_members_as_percent_of_their_mean_size": 3.6}}}, {"quantity": "the barrier on the lowest free path found, in meV per formula unit", "methods_and_checks": ["DFT, from structures that the learned potential PET-MAD proposed. Each semilocal functional has its own relaxations, and any other method is a single point on those of r²SCAN+rVV10. A film is a bulk cell, strained from its own composition's stress-free wurtzite phase. A barrier is its top over the starting state, so it leaves out the larger climb from any lower structure on the way. On a free path the rows of atoms needn't reverse in step, so its barrier depends on the cell's size. The main method is r²SCAN+rVV10. The other methods have only the saddle that is highest in the main one. Barriers have no measured values. The nearest checks against measurements follow, for r²SCAN+rVV10. The steepest slope of a uniform reversal's energy against its polarisation, in stress-free cells, against alloy films' coercive fields: 4.0 times as large on 9 values (mark 50%). This missed our marks. In clamped AlScN it's 6 times. Films switch by nuclei and moving walls. That slope's relative changes, against those of coercive fields: the changes are 39% off; 12 of 14 go the right way. This met our marks."], "members": [{"member": "n = 0 (Al48N48)", "r²SCAN+rVV10": 86.8, "r²SCAN": 83.9, "PBEsol": 84.0, "LDA": 87.0, "HSE06": 84.4}, {"member": "n = 4 (Al36Mg8Ta4N48)", "r²SCAN+rVV10": 72.5, "r²SCAN": 70.4, "PBEsol": 69.3, "LDA": 71.3, "HSE06": 70.8}, {"member": "n = 6 (Al30Mg12Ta6N48)", "r²SCAN+rVV10": 53.2, "r²SCAN": 51.4, "PBEsol": 50.7, "LDA": 51.9, "HSE06": 51.0}], "agreement": {"margin": 2.0, "all methods": {"on_each_member's_sign": {"agree": 3, "disagree": 0}, "on_each_pair's_order": {"agree": 3, "disagree": 0}}, "r²SCAN against r²SCAN+rVV10": {"on_each_member's_sign": {"agree": 3, "disagree": 0}, "on_each_pair's_order": {"agree": 3, "disagree": 0}, "mean_difference": -2.27, "mean_absolute_difference_as_percent_of_the_mean_size": 3.2, "mean_absolute_difference_in_changes_between_members_as_percent_of_their_mean_size": 3.3}, "PBEsol against r²SCAN+rVV10": {"on_each_member's_sign": {"agree": 3, "disagree": 0}, "on_each_pair's_order": {"agree": 3, "disagree": 0}, "mean_difference": -2.83, "mean_absolute_difference_as_percent_of_the_mean_size": 4.0, "mean_absolute_difference_in_changes_between_members_as_percent_of_their_mean_size": 2.1}, "LDA against r²SCAN+rVV10": {"on_each_member's_sign": {"agree": 3, "disagree": 0}, "on_each_pair's_order": {"agree": 3, "disagree": 0}, "mean_difference": -0.767, "mean_absolute_difference_as_percent_of_the_mean_size": 1.3, "mean_absolute_difference_in_changes_between_members_as_percent_of_their_mean_size": 4.5}, "HSE06 against r²SCAN+rVV10": {"on_each_member's_sign": {"agree": 3, "disagree": 0}, "on_each_pair's_order": {"agree": 3, "disagree": 0}, "mean_difference": -2.1, "mean_absolute_difference_as_percent_of_the_mean_size": 3.0, "mean_absolute_difference_in_changes_between_members_as_percent_of_their_mean_size": 2.1}}}, {"quantity": "the polarisation that reverses by the layered hexagonal structure, in μC/cm²", "methods_and_checks": ["DFT, from structures that the learned potential PET-MAD proposed. Each semilocal functional has its own relaxations, and any other method is a single point on those of r²SCAN+rVV10. A film is a bulk cell, strained from its own composition's stress-free wurtzite phase. The nearest checks against measurements follow, for r²SCAN+rVV10. The polarisation, against the remanent one of AlScN, AlBN, AlYN, AlGdN, GaScN and ZnMgO films: 7% off on 15 values (mark 10%); the changes are 37% off; 6 of 6 go the right way. This met our marks."], "members": [{"member": "n = 0 (Al48N48)", "r²SCAN+rVV10": 125.6, "r²SCAN": 125.4, "PBEsol": 124.0, "LDA": 126.0}, {"member": "n = 4 (Al36Mg8Ta4N48)", "r²SCAN+rVV10": 116.6, "r²SCAN": 116.9, "PBEsol": 114.8, "LDA": 115.9}, {"member": "n = 6 (Al30Mg12Ta6N48)", "r²SCAN+rVV10": 110.1, "r²SCAN": 110.9, "PBEsol": 107.7, "LDA": 107.6}], "agreement": {"margin": 0.3, "all methods": {"on_each_member's_sign": {"agree": 3, "disagree": 0}, "on_each_pair's_order": {"agree": 3, "disagree": 0}}, "r²SCAN against r²SCAN+rVV10": {"on_each_member's_sign": {"agree": 3, "disagree": 0}, "on_each_pair's_order": {"agree": 3, "disagree": 0}, "mean_difference": 0.3, "mean_absolute_difference_as_percent_of_the_mean_size": 0.4, "mean_absolute_difference_in_changes_between_members_as_percent_of_their_mean_size": 6.5}, "PBEsol against r²SCAN+rVV10": {"on_each_member's_sign": {"agree": 3, "disagree": 0}, "on_each_pair's_order": {"agree": 3, "disagree": 0}, "mean_difference": -1.93, "mean_absolute_difference_as_percent_of_the_mean_size": 1.6, "mean_absolute_difference_in_changes_between_members_as_percent_of_their_mean_size": 5.2}, "LDA against r²SCAN+rVV10": {"on_each_member's_sign": {"agree": 3, "disagree": 0}, "on_each_pair's_order": {"agree": 3, "disagree": 0}, "mean_difference": -0.933, "mean_absolute_difference_as_percent_of_the_mean_size": 1.0, "mean_absolute_difference_in_changes_between_members_as_percent_of_their_mean_size": 18.7}}}]}